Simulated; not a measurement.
{"formula": "La3ZnAlS7", "space_group": "P6_3", "property": "doping limits", "method": {"name": "r²SCAN supercells of the charged native defects, at one k-point, corrected for their size, and set against HSE06's band edges", "program": "VASP 6.6.1, with our DFT code for the band edges and the permittivity, and pydefect 0.10.1 for the correction", "known_error": "Where two crystals' limits differed by 0.75 eV or more, the one with the lower value had reached the higher measured carrier density in 26 of 26 p-type pairs, mostly against three oxides, and 36 of 47 n-type ones, and in wide gaps the limits can be too hopeful by 0.7 eV or more."}, "notes": ["The limits are from vacancies of La, Zn, Al and S; interstitial La, Zn, Al and S; the antisites S on La, S on Zn, S on Al, La on S, La on Zn, Zn on S, Al on S, Al on Zn, Zn on La and Zn on Al. Net charges are in brackets, with any spin. With its electrons paired, each is taken at its usual charges, or, if it has none, at growing charges of both signs, up to one that is too great for it, and beyond 4 only as far as its ions' full charges lead. Unpaired electrons are tried where one of those states has a level for them. A listed state needn't be the defect's stable one anywhere in the gap, and at a high charge may include carriers that the host traps beside it. The supercell has 48 atoms, and its images lie 10.3 Å apart. There, at one mean-value k-point, away from Γ, VASP relaxed 164 defect structures with PBEsol, and then, with r²SCAN, each defect's best at each charge that it held. A relaxation stops, often at its first step in the second functional, once it is predicted to gain under 4 meV more in the first or 8 meV in the second, and that gain is counted. One that runs out of steps may have up to 50 meV left. The size correction (after Kumagai and Oba) uses a static permittivity of 14.9 to 16.4 by axis.", "A limit is the Fermi level at which the first of these native defects costs nothing, and says nothing of whether a dopant dissolves or is shallow.", "The remaining notes are on the crystal's structure and ground state.", "The gap in r²SCAN is typically 20 to 30% too narrow, by our tests."], "caution": "The crystal's structure or ground state is in some doubt; see the notes after the results.", "values": {"host_band_gap_eV": 3.31, "p_type_limit_above_valence_band_eV": 0.52, "n_type_limit_below_conduction_band_eV": 0.91, "growth_for_these_limits": "the best for each doping"}, "structure": {"cell": {"a": 10.277, "c": 6.118}, "sites": [["La", "6c", 0.1377, 0.3752, 0], ["Zn", "2a", 0, 0, 0.0635], ["Al", "2b", "1/3", "2/3", 0.4189], ["S", "2b", "1/3", "2/3", 0.7827], ["S", "6c", 0.0927, 0.2486, 0.5334], ["S", "6c", 0.1037, 0.5831, 0.2723]], "relaxed_in": "r²SCAN", "starting_structure": "a calculated one from the Materials Project"}, "ground_state": {"method": "r²SCAN", "program": "our DFT code", "energy_above_hull_meV_per_atom": 7, "magnetic_order": "none"}, "notes_on_the_results": {"notes": ["Aligned by the mean electrostatic potential, HSE06's valence-band top lies 0.37 eV below r²SCAN's, and its conduction-band bottom 0.20 eV above r²SCAN's, whose gap is 2.73 eV with the supercell's settings. The chemical potentials are bounded by the crystal's competing phases, calculated in our DFT code with r²SCAN at 0 K. Any lower form of its own formula is ignored. These energies put the crystal 7 meV per atom above its competing phases of other formulas, which is within the functional's error, so it is taken as level with them, which narrows the chemical potentials' range or fixes them.", "p-type limit: 0.52 eV, counted from the valence-band top into the gap. With the Fermi level there, Al on Zn (+) costs nothing. This is with chemical potentials, counted from the elements at 0 K, of −5.81 eV for La, −1.64 eV for Zn, −2.97 eV for Al and −0.32 eV for S, in equilibrium with solid La₂S₃ from the Materials Project, solid ZnS from the Materials Project, solid La₉Al₅S₂₁ from the Materials Project and solid La₁₀S₁₉ from the Materials Project.", "In that growth, with the Fermi level at the valence-band top, the formation energies, in the order in which the donors would pin it, are −0.52 eV for Al on Zn (+), −0.78 eV for interstitial Zn (2+), −0.66 eV for the S vacancy (2+), −0.97 eV for interstitial Al (3+), −0.28 eV for S on Zn (2+), −0.19 eV for Zn on S (4+), −0.09 eV for Al on S (5+), 0.37 eV for S on Al (3+), 0.71 eV for La on S (5+), 0.77 eV for Zn on S (3+, spin 1/2), 1.04 eV for Al on S (4+, spin 1/2), 1.03 eV for interstitial La (3+), 0.83 eV for S on Al (2+, spin 1/2), 1.94 eV for La on S (4+, spin 1/2), 0.52 eV for S on Zn (+, spin 1/2), 1.64 eV for Al on S (3+), 1.19 eV for interstitial Al (2+, spin 1/2), 1.48 eV for Zn on S (2+), 0.80 eV for La on Zn (+), 3.43 eV for La on S (3+), 3.43 eV for S on La (3+), 2.56 eV for S on La (2+, spin 1/2), 2.90 eV for interstitial La (2+, spin 1/2), 1.69 eV for interstitial Zn (+, spin 1/2), 1.71 eV for S on Al (+), 3.59 eV for Al on S (2+, spin 1/2), 1.80 eV for the S vacancy (+, spin 1/2), 5.12 eV for La on S (2+, spin 1/2), 2.71 eV for S on La (+), 3.63 eV for Zn on S (+, spin 1/2), 5.35 eV for Al on S (+) and 7.27 eV for La on S (+, spin 1). Where a defect costs more at a greater charge, by these energies it never takes that charge with the Fermi level in the gap. Al on Zn (+) has 3 S at 2.22 Å, where Zn had 3 S at 2.24 Å, and lies 0.6 Å off the site.", "n-type limit: 0.91 eV, counted from the conduction-band bottom into the gap. With the Fermi level there, the Zn vacancy (2−) costs nothing. This is with chemical potentials, counted from the elements at 0 K, of −3.35 eV for La, 0.00 eV for Zn, −0.51 eV for Al and −1.96 eV for S, in equilibrium with elemental Zn, solid La₂S₃ from the Materials Project, solid ZnS from the Materials Project and solid La₉Al₅S₂₁ from the Materials Project.", "In that growth, with the Fermi level at the conduction-band bottom, the formation energies, in the order in which the acceptors would pin it, are −1.82 eV for the Zn vacancy (2−), −0.43 eV for Zn on Al (−), −0.28 eV for the La vacancy (3−), −0.05 eV for the S vacancy (2−), 0.06 eV for the Al vacancy (3−), 0.91 eV for Zn on S (4−), 1.17 eV for S on La (5−), 0.80 eV for Zn on S (3−, spin 1/2), 0.98 eV for Zn on S (2−), 2.00 eV for S on La (4−, spin 1/2), 2.12 eV for Al on S (4−, spin 1/2), 1.72 eV for Al on S (3−), 0.57 eV for the S vacancy (−, spin 1/2), 1.39 eV for interstitial S (2−), 0.75 eV for the Zn vacancy (−, spin 1/2), 0.82 eV for Zn on La (−), 2.54 eV for S on La (3−), 1.80 eV for Al on S (2−, spin 1/2), 1.97 eV for the Al vacancy (2−, spin 1/2), 1.97 eV for the La vacancy (2−, spin 1/2), 4.53 eV for La on S (3−), 1.63 eV for Zn on S (−, spin 1/2), 3.69 eV for S on La (2−, spin 1/2), 4.39 eV for La on S (2−, spin 1/2), 2.38 eV for Al on S (−), 2.66 eV for interstitial S (−, spin 1/2), 4.73 eV for La on S (−, spin 1) and 5.09 eV for S on La (−). Where a defect costs more at a greater charge, by these energies it never takes that charge with the Fermi level in the gap. For a lower form of La on S (3−) there is only a rough estimate from PBEsol, by which it would pin the Fermi level later. Around the Zn vacancy (2−), one Zn atom nearby moves 1.3 Å, to lie between two empty sites, and then has 6 S at 2.51 to 2.74 Å.", "HSE06 often falls short in a gap this wide. DD-RSH-CAM, a hybrid whose exact exchange follows the crystal's screening in r²SCAN, puts the band edges 3.7 eV apart, by our DFT code and without spin–orbit coupling. With its edges in place of HSE06's, the same defects would give a p-type limit of 0.68 eV and an n-type limit of 1.12 eV. In our tests on four oxides and nitrides, published n-type limits lay within about 0.2 eV of DD-RSH-CAM's, and three p-type ones between the two hybrids'.", "S on Zn (4+) and S on Zn (3+) are left out, since each doesn't hold that charge here, and takes electrons from the valence band or from distant atoms. Zn on S (5−) is left out, since it doesn't hold that charge here, and gives electrons to the conduction band or to distant atoms. Whether a defect holds a charge was tested only in PBEsol or r²SCAN, so a state that is left out might be held with the Fermi level between r²SCAN's band edge and HSE06's. A hole or an electron in a wide orbital that is made of a band's own states is taken to move with that band's edge from r²SCAN to HSE06. The formation energies above include that change, which is 0.75 eV for S on La (3+) and 0.20 eV for Al on S (4−, spin 1/2).", "The remaining notes are on the crystal's structure and ground state.", "The crystal's relaxation moved far from the starting structure."]}, "run_times": {"this_property": ["Our DFT code, r²SCAN single point (24 atoms, 36 k-points): 20 s on 4 vCPUs (AMD EPYC).", "Our DFT code, HSE06 single point with band energies (24 atoms, 36 k-points, bands at 4 k-points): 4.5 min on 32 vCPUs (AMD EPYC).", "Our DFT code, r²SCAN single point with band energies (24 atoms, 45 k-points, bands at 4 k-points): 27 s on 4 vCPUs (AMD EPYC).", "Our DFT code, r²SCAN DFPT Γ-point phonons, permittivity and Born charges with their ground state (24 atoms, 45 k-points, further k-points of its own for the field's response): 2.3 min on 16 vCPUs (AMD EPYC).", "pydefect, finite-size charge corrections, 228 runs: 2 to 4 s each on 4 vCPUs, summing to 11 min.", "Our DFT code, r²SCAN DFPT permittivity and Born charges with their ground state (24 atoms, 45 k-points, further k-points of its own for the field's response): 53 s on 16 vCPUs (AMD EPYC).", "Our DFT code, RPA@r²SCAN dielectric matrix at one q-point with its ground state (24 atoms, 2 k-points, 2,334 empty bands, 100 eV screening cutoff): 3.0 min on 16 vCPUs (AMD EPYC).", "Our DFT code, DD-RSH-CAM single point (24 atoms, 36 k-points): 3.4 min on 32 vCPUs (AMD EPYC).", "Our DFT code, DD-RSH-CAM's screened stand-in single point with band energies (24 atoms, 36 k-points, bands at 4 k-points): 4.0 min on 32 vCPUs (AMD EPYC).", "Its runs, timed or not, include those on the perfect crystal, and any on an element, but not those behind its hull of competing phases."]}}